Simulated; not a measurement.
{"formula": "In3O3N", "space_group": "R-3m", "property": "elastic stiffness", "method": {"name": "r²SCAN, from the stresses under strains of about 1% with the atoms relaxed, at 0 K", "program": "dft", "known_error": "In our tests of r²SCAN on semiconductors and insulators without moments, the bulk modulus was typically 6% from the measured one (167 crystals), and the shear modulus 4%, mostly too high (57)."}, "notes": ["The constants are the independent ones, in Voigt's notation, with x along a and y in the plane of a and b.", "The first three moduli are a polycrystal's, as Hill's means of Reuss's and Voigt's bounds, and they give the sound speeds and the Debye temperature. The hydrostatic bulk modulus is a single crystal's, in the limit of zero pressure. The minimum conductivity is Cahill's estimate of what vibrations alone would carry in the same solid fully disordered, at high temperature, and isn't the crystal's.", "An elastically stable crystal can still have unstable vibrations.", "The remaining notes are on the crystal's structure and ground state.", "The gap of an oxide of Zn, Cd, In or tetravalent Sn in r²SCAN is often half the real one."], "caution": "The crystal's structure or ground state is in some doubt; see the notes after the results.", "values": {"bulk_modulus_GPa": 161, "shear_modulus_GPa": 60.1, "young_modulus_GPa": 160, "poisson_ratio": 0.33, "elastically_stable": true, "elastic_constants_GPa": {"C11": 250, "C12": 120, "C13": 110, "C33": 271, "C44": 54.0, "C14": 19.0}, "density_g_per_cm3": 7.03, "hydrostatic_bulk_modulus_GPa": 161, "bulk_modulus_bounds_GPa": [161, 161], "shear_modulus_bounds_GPa": [56.7, 63.4], "universal_anisotropy_index": 0.59, "bulk_over_shear_modulus": 2.68, "young_moduli_along_x_y_z_GPa": [165, 165, 206], "linear_compressibilities_along_x_y_z_per_TPa": [2.12, 2.12, 1.97], "longitudinal_sound_speed_km_per_s": 5.85, "transverse_sound_speed_km_per_s": 2.92, "mean_sound_speed_km_per_s": 3.28, "debye_temperature_K": 408, "minimum_lattice_thermal_conductivity_W_per_m_K": 1.1}, "structure": {"cell": {"a": 6.438, "c": 16.04}, "sites": [["In", "3a", 0, 0, 0], ["In", "6c", 0, 0, 0.3642], ["In", "9d", 0.5, 0, 0.5], ["O", "18h", 0.1578, 0.8422, 0.0815], ["N", "6c", 0, 0, 0.2333]], "relaxed_in": "r²SCAN", "starting_structure": "a calculated one from the Materials Project"}, "ground_state": {"method": "r²SCAN", "program": "dft", "energy_above_hull_meV_per_atom": 42, "magnetic_order": "none"}, "notes_on_the_results": {"notes": ["The remaining notes are on the crystal's structure and ground state.", "Learned potentials relaxed some other structures of this formula and put them higher, and DFT didn't calculate them, so one may still be lower."]}, "run_times": {"this_property": ["r²SCAN relaxation in a fixed cell for the elastic constants, 4 runs (14 atoms, 7×7×7 k-mesh): from 19 s to 24 s (both of those: 4 steps) on 16 vCPUs (AMD EPYC), summing to 85 s."]}}